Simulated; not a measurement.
{"formula": "Hf2GeP", "space_group": "P6_3/mmc", "property": "optical response and colour of a metal", "method": {"name": "r²SCAN", "program": "dft", "known_error": "In our tests on 21 metals, its reflectance near 633 nm missed the measured one by 4 percentage points in the median, but by 19 to 28 in copper, TiN and AuAl₂, and in an earlier test by 38 in VN."}, "notes": ["The spectrum is that of independent particles, without local fields or spin–orbit coupling. The free electrons' damping isn't calculated, but taken as 0.1 eV. The transitions between bands are smeared by 0.1 eV, and their lifetimes, which would smooth peaks and dips, are left out.", "A reflectance is a flat surface's at normal incidence, and the colour is that of its mirror reflection in daylight. They and ε are means over polarisations. The film is free-standing and has that mean ε, and the sunlight is AM1.5G. The sphere is far smaller than the wavelength, and a value for a range is a mean over photon energy.", "The lowest plasmon is taken as the first energy at which ε₁ rises through zero with an ε₂ under 2, or under 5 if that zero is sharp. The strongest peak of energy loss can lie far higher. Over 8 eV ε₁ often grazes zero, so the plasmon can be many eV wide, and another zero could have counted. Its energy hasn't been tested against measurement."], "values": {"unscreened_plasma_energy_of_free_electrons_eV": 3.82, "least_unscreened_plasma_energy_over_polarisations_eV": 2.7, "polarisation_of_plasmon_and_onset": "across c", "lowest_plasmon_eV": 18.77, "interband_onset_eV": null, "reflectance_percent": {"450 nm": 50, "550 nm": 53, "633 nm": 48, "650 nm": 47}, "permittivity_at_633_nm": {"ε1": 11, "ε2": 21}, "interband_ε2": {"0.5 eV": 12, "0.75 eV": 13, "1 eV": 13, "1.25 eV": 16, "1.5 eV": 18, "2 eV": 21, "3 eV": 18, "5 eV": 9.7}, "colour_CIELAB": {"L*": 77, "a*": -4, "b*": 1, "C*": 4}, "sunlight_absorbed_by_an_opaque_piece_percent": 50, "daylight_through_a_10_nm_film_percent": 19, "width_of_hyperbolic_range_eV": 0.0, "absorption_of_a_small_sphere_in_water_um2_per_um3": {"400 to 700 nm": 11, "700 to 1350 nm": 5.3}, "mean_interband_ε2_from_800_to_2500_nm": 14}, "structure": {"cell": {"a": 3.736, "c": 12.608}, "sites": [["Hf", "4f", "1/3", "2/3", 0.6161], ["Ge", "2c", "1/3", "2/3", 0.25], ["P", "2a", 0, 0, 0]], "relaxed_in": "r²SCAN", "starting_structure": "a calculated one, made by putting other elements into a structure from the Materials Project or the Crystallography Open Database and relaxing it with the learned potential PET-OMat"}, "ground_state": {"method": "r²SCAN", "program": "dft", "energy_above_hull_meV_per_atom": 22, "magnetic_order": "none"}, "notes_on_the_results": {"notes": ["The free electrons' plasma energy is 3.82 eV (4.3 across c and 2.7 along c). The plasmon is given for light polarised across c, where the crystal conducts best. That polarisation's ε₁ first rises through zero at 0.96 eV, but with an ε₂ of 15 that is too damped to count as a plasmon. The lowest zero that is sharp, or has little loss, is the plasmon at 18.77 eV.", "Up to 8 eV, the mean ε₂ of the transitions between bands has a local peak of 24 at 2.3 eV. For light polarised across c, the ε₂ of the transitions between bands is already over 1 at 0.3 eV, the lowest energy that is looked at, so no onset is given. A clear window, in which it stays under 1 just above the plasmon, is looked for only where the plasmon lies under 5 eV.", "At 633 nm, by axis, ε is 12 + 13i across c and 8.2 + 36i along c. Depending on the polarisation, it reflects 42% across c and 60% along c, a contrast of 19 points by the unrounded values.", "The absorption of a small sphere of it in water has no strong, clear peak between 0.5 and 5 eV, but rises to 52 μm² per μm³ by 5 eV. The sphere's plasmon needs ε₁ near −3.5 and a small ε₂.", "From 2.24 eV to 3.57 eV, ε₁ is negative for one polarisation and positive for another, and that is the widest of several such stretches. But to count as hyperbolic it has to be larger in size than ε₂ in both, and no such range is 0.05 eV wide. Within that stretch it comes nearest at 2.72 eV, where ε is 7.6 + 17i across c and −6.5 + 17i along c."]}, "run_times": {"this_property": ["r²SCAN single point with independent-particle optics (8 atoms, 576 k-points, 137 bands, k·p interpolation between the k-points): 91 s on 4 vCPUs (AMD EPYC)."]}}